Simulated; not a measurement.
{"formula": "ScZr6N8", "space_group": "Fm-3m", "property": "shifts of the vibrations at Γ with pressure", "method": {"name": "harmonic modes at Γ, from force constants by perturbation theory in r²SCAN, in cells with 2% less and more volume, with the shape and atoms relaxed", "program": "The DFT code, with our own scripts for the modes and their slopes", "known_error": "In our only test on a metal, Sb, the slope was nearly twice the measured one, while in 14 insulators without moments, half of 62 measured slopes, all under 10 cm⁻¹ per GPa, were met within 0.4."}, "notes": ["A Grüneisen parameter is −d ln ν/d ln V, and a slope is that times the frequency over the bulk modulus, both at zero pressure and 0 K.", "In our tests, two codes' Grüneisen parameters differed by up to 0.15 for lines above 170 cm⁻¹, and mostly by up to 0.4 for those from 90 to 150, and none under 90 was compared. For a line near 90 cm⁻¹ that pressure softens fast, they were −5.9 and −4.4.", "In our tests on 20 non-magnetic metals in r²SCAN, 1.5 times the k-points along each axis changed the highest line's Grüneisen parameter by 3% or less in 18, and by 10 and 14% in the other two.", "The k-points can move a metal's low modes far: in our tests a denser mesh raised one by half in one metal, and made a large imaginary one real in another."], "caution": "Some of these results are doubtful; see the notes after them.", "structure": {"cell": {"a": 9.078}, "sites": [["Sc", "4a", 0, 0, 0], ["Zr", "24d", 0, 0.25, 0.25], ["N", "8c", 0.25, 0.25, 0.25], ["N", "24e", 0.2407, 0, 0]], "relaxed_in": "r²SCAN", "starting_structure": "a calculated one from the Alexandria database"}, "values": {"highest_mode_slope_cm-1_per_GPa": 3.9, "highest_mode_gruneisen_parameter": 1.52, "least_gruneisen_parameter_of_modes_from_50_cm-1": 0.55, "modes": [{"frequency_cm-1": 99, "symmetry": "T2u", "allowed_in": "neither Raman nor infrared", "gruneisen_parameter": 4.5, "slope_cm-1_per_GPa": 1.9, "kinetic_energy_and_motion": "Zr 100%"}, {"frequency_cm-1": 184, "symmetry": "T2u", "allowed_in": "neither Raman nor infrared", "gruneisen_parameter": 2.42, "slope_cm-1_per_GPa": 1.9, "kinetic_energy_and_motion": "Zr 100%"}, {"frequency_cm-1": 194, "symmetry": "Eu", "allowed_in": "neither Raman nor infrared", "gruneisen_parameter": 2.05, "slope_cm-1_per_GPa": 1.7, "kinetic_energy_and_motion": "Zr 100%"}, {"frequency_cm-1": 227, "symmetry": "T1u", "allowed_in": "infrared", "gruneisen_parameter": 1.66, "slope_cm-1_per_GPa": 1.6, "kinetic_energy_and_motion": "Zr 70%, Sc 29%"}, {"frequency_cm-1": 244, "symmetry": "T1u", "allowed_in": "infrared", "gruneisen_parameter": 2.64, "slope_cm-1_per_GPa": 2.7, "kinetic_energy_and_motion": "Zr 90%"}, {"frequency_cm-1": 338, "symmetry": "T1u", "allowed_in": "infrared", "gruneisen_parameter": 1.35, "slope_cm-1_per_GPa": 1.9, "kinetic_energy_and_motion": "Zr 39%, N 35%, Sc 26%"}, {"frequency_cm-1": 342, "symmetry": "A2u", "allowed_in": "neither Raman nor infrared", "gruneisen_parameter": 1.37, "slope_cm-1_per_GPa": 2.0, "kinetic_energy_and_motion": "Zr 100%"}, {"frequency_cm-1": 435, "symmetry": "T1u", "allowed_in": "infrared", "gruneisen_parameter": 1.21, "slope_cm-1_per_GPa": 2.2, "kinetic_energy_and_motion": "N 51%, Sc 34%, Zr 15%; stretches Sc–N and Zr–N"}, {"frequency_cm-1": 440, "symmetry": "T2u", "allowed_in": "neither Raman nor infrared", "gruneisen_parameter": 2.15, "slope_cm-1_per_GPa": 4.0, "kinetic_energy_and_motion": "N 100%; stretches Zr–N"}, {"frequency_cm-1": 451, "symmetry": "T1g", "allowed_in": "neither Raman nor infrared", "gruneisen_parameter": 2.31, "slope_cm-1_per_GPa": 4.4, "kinetic_energy_and_motion": "N 100%; stretches Zr–N"}, {"frequency_cm-1": 453, "symmetry": "Eg", "allowed_in": "Raman", "gruneisen_parameter": 0.55, "slope_cm-1_per_GPa": 1.1, "kinetic_energy_and_motion": "N 100%; stretches Sc–N"}, {"frequency_cm-1": 498, "symmetry": "T1u", "allowed_in": "infrared", "gruneisen_parameter": 1.41, "slope_cm-1_per_GPa": 3.0, "kinetic_energy_and_motion": "N 93%; stretches Zr–N"}, {"frequency_cm-1": 530, "symmetry": "T2g", "allowed_in": "Raman", "gruneisen_parameter": 1.7, "slope_cm-1_per_GPa": 3.8, "kinetic_energy_and_motion": "N 100%; stretches Zr–N"}, {"frequency_cm-1": 532, "symmetry": "T1u", "allowed_in": "infrared", "gruneisen_parameter": 1.37, "slope_cm-1_per_GPa": 3.0, "kinetic_energy_and_motion": "N 98%; stretches Zr–N"}, {"frequency_cm-1": 590, "symmetry": "A1g", "allowed_in": "Raman", "gruneisen_parameter": 0.55, "slope_cm-1_per_GPa": 1.4, "kinetic_energy_and_motion": "N 100%; stretches Sc–N"}, {"frequency_cm-1": 605, "symmetry": "T2g", "allowed_in": "Raman", "gruneisen_parameter": 1.52, "slope_cm-1_per_GPa": 3.9, "kinetic_energy_and_motion": "N 100%; stretches Zr–N"}], "bulk_modulus_GPa": 239}, "ground_state": {"method": "r²SCAN", "program": "dft", "energy_above_hull_meV_per_atom": 28, "magnetic_order": "none"}, "notes_on_the_results": {"notes": ["If it's really a metal, free electrons largely hide the infrared lines.", "A separate calculation of its harmonic spectrum, by frozen waves, found no imaginary mode at its own wavevectors."]}, "run_times": {"this_property": ["r²SCAN relaxation in a fixed cell, 3 runs (15 atoms, 8×8×8 k-mesh): from 10 s to 18 s (both of those: 3 steps) on 16 vCPUs (Intel Xeon), summing to 40 s.", "r²SCAN DFPT Γ-point phonons with their ground state, 3 runs (15 atoms, 8×8×8 k-mesh): 12 to 23 min each on 16 vCPUs (Intel Xeon), summing to 47 min.", "Together these used 13 vCPU-hours."]}}